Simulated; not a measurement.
{"formula": "K4GeO4", "space_group": "P-1", "property": "elastic stiffness", "method": {"name": "r²SCAN, from the stresses under strains of about 1% with the atoms relaxed, at 0 K", "program": "dft", "known_error": "In our tests of r²SCAN on semiconductors and insulators without moments, the bulk modulus was typically 6% from the measured one (167 crystals), and the shear modulus 4%, mostly too high (57)."}, "notes": ["The constants are the independent ones, in Voigt's notation, with x along a and y in the plane of a and b.", "The first three moduli are a polycrystal's, as Hill's means of Reuss's and Voigt's bounds, and they give the sound speeds and the Debye temperature. The hydrostatic bulk modulus is a single crystal's, in the limit of zero pressure. The minimum conductivity is Cahill's estimate of what vibrations alone would carry in the same solid fully disordered, at high temperature, and isn't the crystal's.", "An elastically stable crystal can still have unstable vibrations.", "The remaining notes are on the crystal's structure and ground state.", "The gap in r²SCAN is typically 20 to 30% too narrow, by our tests."], "caution": "Some of these results are doubtful; see the notes after them.", "values": {"bulk_modulus_GPa": 40.5, "shear_modulus_GPa": 14.0, "young_modulus_GPa": 37.6, "poisson_ratio": 0.35, "elastically_stable": true, "elastic_constants_GPa": {"C11": 64.1, "C12": 25.2, "C13": 31.2, "C22": 67.3, "C23": 35.7, "C33": 56.3, "C44": 18.8, "C55": 18.2, "C66": 15.9, "C14": -4.1, "C15": 10.3, "C16": -5.7, "C24": 4.6, "C25": 7.8, "C26": 4.6, "C34": -6.2, "C35": -4.7, "C36": 2.1, "C45": -3.5, "C46": -0.8, "C56": -0.1}, "density_g_per_cm3": 2.95, "hydrostatic_bulk_modulus_GPa": 39.7, "bulk_modulus_bounds_GPa": [39.7, 41.3], "shear_modulus_bounds_GPa": [11.0, 17.0], "universal_anisotropy_index": 2.7, "bulk_over_shear_modulus": 2.9, "young_moduli_along_x_y_z_GPa": [34.0, 30.2, 19.0], "linear_compressibilities_along_x_y_z_per_TPa": [10.9, 8.76, 5.48], "longitudinal_sound_speed_km_per_s": 4.48, "transverse_sound_speed_km_per_s": 2.18, "mean_sound_speed_km_per_s": 2.45, "debye_temperature_K": 276, "minimum_lattice_thermal_conductivity_W_per_m_K": 0.71}, "structure": {"cell": {"a": 6.319, "b": 6.419, "c": 9.308, "alpha": 72.42, "beta": 80.19, "gamma": 66.5}, "sites": [["K", "2i", 0.2175, 0.4641, 0.1254], ["K", "2i", 0.2466, 0.2701, 0.5367], ["K", "2i", 0.2504, 0.9177, 0.3474], ["K", "2i", 0.2803, 0.0023, 0.9428], ["Ge", "2i", 0.2626, 0.6579, 0.7487], ["O", "2i", 0.0435, 0.7926, 0.8767], ["O", "2i", 0.1105, 0.6693, 0.6015], ["O", "2i", 0.4337, 0.3634, 0.8398], ["O", "2i", 0.4415, 0.8268, 0.6849]], "relaxed_in": "r²SCAN", "starting_structure": "a measured one from the Crystallography Open Database"}, "ground_state": {"method": "r²SCAN", "program": "dft", "energy_above_hull_meV_per_atom": 0, "magnetic_order": "none"}, "notes_on_the_results": {"notes": ["The crystal is so anisotropic that its polycrystal's shear modulus, and what follows from that, is only a rough guide."]}, "run_times": {"this_property": ["r²SCAN relaxation in a fixed cell for the elastic constants, 13 runs (18 atoms, 75 k-points): from 15 s (3 steps) to 30 s (5 steps) on 16 vCPUs (AMD EPYC), summing to 4.9 min."]}}